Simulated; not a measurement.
{"formula": "Ag2BeSnSe4", "space_group": "I-4", "property": "refractive index and optical absorption", "method": {"name": "r²SCAN+rVV10 by independent particles, moved to HSE06's gap, without excitons, local fields, phonons or spin–orbit coupling", "program": "dft", "known_error": "In our tests on 54 crystals with direct gaps over 1.2 eV, it missed the refractive index measured below the gap by 3% on average, while Abbe numbers were about a quarter too high, and absorption near the edge was often only half the measured."}, "notes": ["The onsets share the error of HSE06's gap. In our tests on 80 compounds of Cu or Ag, HSE06 missed the measured gap by 0.35 eV on average, and was usually too narrow.", "The remaining notes are on the crystal's structure and ground state.", "r²SCAN+rVV10 puts Cu's and Ag's filled d levels too high, so such a compound's gap is typically 0.6 to 1.1 eV too narrow, and can close."], "caution": "Some of these results are doubtful; see the notes after them.", "structure": {"cell": {"a": 5.966, "c": 10.841}, "sites": [["Ag", "2a", 0, 0, 0], ["Ag", "2c", 0, 0.5, 0.25], ["Be", "2b", 0, 0, 0.5], ["Sn", "2d", 0, 0.5, 0.75], ["Se", "8g", 0.216, 0.227, 0.6126]], "relaxed_in": "r²SCAN+rVV10", "starting_structure": "a calculated one from the Alexandria database"}, "values": {"refractive_index_at_long_wavelengths": 2.79, "electronic_permittivity": 7.76, "refractive_index_at_589_nm": 3.25, "refractive_index_at_589_nm_by_polarisation": {"across c": 3.27, "along c": 3.22}, "birefringence_at_long_wavelengths": 0.017, "birefringence_at_589_nm": 0.055, "abbe_number": null, "onset_of_direct_absorption_at_1_per_μm_eV": 1.56, "onset_above_band_gap_eV": 0.13, "onset_of_direct_absorption_at_10_per_μm_eV": 2.37, "direct_absorption_at_589_nm_per_μm": 5.8, "efficiency_of_an_ideal_solar_cell_0.5_μm_thick_by_direct_absorption_percent": 29.1}, "ground_state": {"method": "r²SCAN+rVV10", "program": "dft", "energy_above_hull_meV_per_atom": 15, "magnetic_order": "none"}, "notes_on_the_results": {"notes": ["Every transition is moved up by 0.57 eV, which makes the least direct gap 1.43 eV, as in HSE06. That is also its band gap.", "The transition across r²SCAN+rVV10's least direct gap, at Γ, is allowed: its Kane energy 2|p|²/m is 2.2 eV, as a mean over polarisations (0.00 across c and 6.6 along c).", "Some polarisation reaches 1 per μm at 1.45 eV, and at 1.64 eV all of them do, a spread of 0.18 eV. By axis, it is first reached at 1.64 eV across c and 1.45 eV along c.", "Up to 8 eV, the mean ε₂, smoothed, has peaks of 9.0 at 2.7 eV and 8.9 at 5.2 eV.", "Light of 589 nm lies above the direct gap, so the index there is the real part of a complex one, which we haven't tested and which can change fast with the wavelength. The mean index rises by 0.4916 from 656 to 486 nm, for an Abbe number of 4.6, which doesn't count, since the crystal absorbs at or near those wavelengths.", "Sunlight (AM1.5G) offers 31.5 mA/cm² above the band gap of 1.43 eV, of which a film 500 nm thick on a mirror, with no reflection at its front, absorbs 27.8. With only the radiative loss of a perfect absorber with that gap, a film's efficiency would be 29.1%.", "Spin–orbit coupling, which is left out, narrows the least direct gap by 0.06 eV, and may move the onsets by as much."]}, "run_times": {"this_property": ["HSE06 single point with band energies (8 atoms, 75 k-points, bands at 2 k-points): 56 s on 16 vCPUs (Intel Xeon).", "r²SCAN+rVV10 single point with independent-particle optics, 2 runs (8 atoms, 200 k-points): 64 s (1 k-point for the optics, 13 empty bands) and 9.5 min (36 empty bands) on 4 vCPUs (Intel Xeon).", "Together these used 57 vCPU-minutes."]}}